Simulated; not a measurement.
{"formula": "Ag2GaBS4", "space_group": "I-4", "property": "self-trapping of a carrier as a small polaron", "of": {"carrier": "hole"}, "method": {"name": "r²SCAN supercell at one k-point, searched from several distortions in PBEsol, with the carrier's self-interaction avoided by taking its energy from an orbital of the distorted, neutral cell and its forces from a run with a twentieth of it", "program": "VASP 6.6.1, with our DFT code for the permittivities", "known_error": "In 34 cases in oxides and halides, of which only three were free holes, it agreed with measurement on whether a carrier traps itself."}, "notes": ["A starting distortion around a single atom was calculated for S and Ag, and for no other element.", "Only a few of the crystal's bonds and sites were distorted, so a trap elsewhere isn't ruled out.", "The remaining notes are on the crystal's structure and ground state.", "r²SCAN puts Cu's and Ag's filled d levels too high, so such a compound's gap is typically 0.6 to 1.1 eV too narrow, and can close."], "values": {"trapping_energy_eV": 0.0}, "structure": {"cell": {"a": 5.611, "c": 9.543}, "sites": [["Ag", "2a", 0, 0, 0], ["Ag", "2c", 0, 0.5, 0.25], ["Ga", "2b", 0, 0, 0.5], ["B", "2d", 0, 0.5, 0.75], ["S", "8g", 0.1853, 0.2802, 0.637]], "relaxed_in": "r²SCAN", "starting_structure": "a calculated one from the Alexandria database"}, "ground_state": {"method": "r²SCAN", "program": "our DFT code", "energy_above_hull_meV_per_atom": 20, "magnetic_order": "none"}, "notes_on_the_results": {"notes": ["The supercell has 48 atoms, and its images lie 10.1 Å apart. In that cell, at one mean-value k-point, away from Γ, VASP relaxed five starting distortions with PBEsol, in which none bound the hole, and then the likeliest of them with r²SCAN. In r²SCAN, at that k-point, the undistorted cell's highest filled orbital is 54% on S and 44% on Ag, counting only what lies within spheres about the atoms.", "No self-trapped hole was found. From the likeliest starting structure it spread too far to count as localised in both functionals, even when the forces that it exerts on the atoms were artificially increased. So the trapping energy is given as 0. A large polaron, wider than the cell, isn't ruled out."]}, "run_times": {"this_property": ["Our DFT code, r²SCAN single point (8 atoms, 4×4×4 k-mesh): 8 s on 4 vCPUs (AMD EPYC).", "Our DFT code, r²SCAN DFPT Γ-point phonons, permittivity and Born charges with their ground state (8 atoms, 5×5×5 k-mesh, further k-points of its own for the field's response): 21 s on 16 vCPUs (AMD EPYC).", "pydefect, finite-size charge corrections: 2 s on 4 vCPUs (Intel Xeon)."]}}